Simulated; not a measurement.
{"formula": "W3MnIr4", "space_group": "I4/mmm", "property": "Bader charges", "method": {"name": "r²SCAN, with Bader's analysis of the density", "program": "our DFT code", "known_error": "In our tests on over 100 crystals, our DFT code's and VASP's mean charges of an element differed by 0.01 e in the median, and by about 0.3 e at most, in perchlorates, where our DFT code's match a calculation with all the electrons."}, "notes": ["Sites are numbered by element in the order of the structure's list, and are given only where an element's atoms differ by 0.05 e or more.", "A Bader charge is not an oxidation state: in a salt it's usually smaller, and in an alloy it also counts how the atoms share the space.", "Our own script averages the atoms' charges, and gives any maximum of the density on a bond between two like atoms of a non-metal or metalloid to those atoms.", "Electrons between the atoms, as in an electride, count as an atom's unless the density has a maximum there.", "The values leave out spin–orbit coupling.", "The remaining notes are on the crystal's structure and ground state.", "r²SCAN can give a metal moments that are too large, or that the real one lacks, and can choose the wrong order."], "structure": {"cell": {"a": 3.909, "c": 15.265}, "sites": [["W", "2a", 0, 0, 0], ["W", "4e", 0, 0, 0.2541], ["Mn", "2b", 0, 0, 0.5], ["Ir", "8g", 0, 0.5, 0.1231]], "relaxed_in": "r²SCAN", "starting_structure": "a calculated one from the Alexandria database"}, "values": {"mean_charges_e": {"W": 0.95, "Mn": 0.74, "Ir": -0.9}, "charges_of_unlike_sites_e": {"W1": 1.0, "W2": 0.93}, "mean_basin_volumes_Å3": {"W": 13.1, "Mn": 9.7, "Ir": 16.9}}, "ground_state": {"method": "r²SCAN", "program": "our DFT code", "energy_above_hull_meV_per_atom": 55, "magnetic_order": "antiferromagnetic"}, "run_times": {"this_property": ["Our DFT code, r²SCAN single point with Bader charges (16 atoms, 400 k-points, spin-polarised): 84 s on 16 vCPUs (AMD EPYC)."]}}